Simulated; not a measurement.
{"formula": "DyOF", "space_group": "R-3m", "property": "point defect", "of": {"defect": "interstitial F"}, "method": {"name": "r²SCAN supercell at one k-point, searched from several starting structures in PBEsol, relaxed in VASP, given its energies by single points in our DFT code, corrected for its size, and set against HSE06's band edges", "program": "VASP 6.6.1 for the supercells' structures, with our DFT code for their energies, our DFT code for the band edges and the permittivity, and pydefect 0.10.1 for the correction", "known_error": "This sort of defect wasn't checked systematically, but donors' levels deeper than 0.1 eV were 0.4 eV from measured ones on average, and anion vacancies' 0.6 eV; formation energies were 0.5 eV off for Schottky and Frenkel pairs, nearly all in halides, and a like calculation of neutral oxygen vacancies was 0.8 eV off. All those tests but the oxygen vacancies' had VASP's energies for the supercells, and not our DFT code's. The cells weren't relaxed again in our DFT code, which would usually change the energies only slightly."}, "notes": ["Charges from +3 to −1 were calculated, in a supercell of 66 atoms whose images lie 10.0 Å apart. There, at one mean-value k-point, away from Γ, VASP relaxed 16 defect structures with PBEsol, and then, with r²SCAN, the best at each charge that the defect held. A relaxation stops, often at its first step in the second functional, once it is predicted to gain under 4 meV more in the first or 8 meV in the second, and that gain is counted. One that runs out of steps may have up to 50 meV left. The size correction (after Kumagai and Oba) uses a static permittivity of 11.8 to 12.5 by axis.", "Aligned by the mean electrostatic potential, HSE06's valence-band top lies 0.73 eV below r²SCAN's, and its conduction-band bottom 0.37 eV above r²SCAN's, whose gap is 5.56 eV with the supercell's settings. The 4f electrons of Dy are held in the core, so any band edge, level or trapping that they would bring is left out. Unless it is said below, a deep level stays put while those edges move, so its depth changes by that edge's shift.", "The remaining notes are on the crystal's structure and ground state.", "Dy is calculated as trivalent, with its 4f electrons held in the core, so their moment and levels are left out. Its PAW file is pslibrary's, regenerated with an added f projector that was set by agreement with VASP.", "The gap in r²SCAN is usually too narrow, but the 4f levels that are left out, above all Pr's and Tb's, can really lie inside a wide gap, and make the real one narrower still."], "caution": "Some of these results are doubtful; see the notes after them.", "structure": {"cell": {"a": 3.789, "c": 18.845}, "sites": [["Dy", "6c", 0, 0, 0.2417], ["O", "6c", 0, 0, 0.1213], ["F", "6c", 0, 0, 0.3696]], "relaxed_in": "r²SCAN", "starting_structure": "a calculated one from the Materials Project"}, "values": {"host_band_gap_eV": 6.66, "stable_charges": null, "transition_levels": [{"charges": "+3/+2", "above_valence_band_eV": null, "below_conduction_band_eV": null}, {"charges": "+2/+1", "above_valence_band_eV": null, "below_conduction_band_eV": null}, {"charges": "+1/-1", "above_valence_band_eV": 1.53, "below_conduction_band_eV": 5.13}], "formation_energy_with_fermi_level_at_valence_band_top_eV": {"+3": -0.93, "+2": null, "+1": 0.53, "-1": 3.6}, "formation_energy_with_fermi_level_in_mid_gap_eV": 0.27, "growth_for_these_energies": {"favours_the_defect": "most", "chemical_potentials_from_elements_at_0_K_eV": {"F": -3.29}, "in_equilibrium_with": ["O₂ gas at 1000 K and 1 bar", "solid Dy₃O₂F₅ (structure by analogy)"]}, "opposite_growth": {"chemical_potentials_from_elements_at_0_K_eV": {"F": -6.26}, "in_equilibrium_with": ["elemental Dy", "solid Dy₂O₃ from the Materials Project"], "adds_to_formation_energy_eV": 2.97}}, "ground_state": {"method": "r²SCAN", "program": "our DFT code", "energy_above_hull_meV_per_atom": 0, "magnetic_order_without_4f_moments": "none"}, "notes_on_the_results": {"notes": ["The formation energies and levels are from single points in our DFT code with r²SCAN, at the same k-point, on the structures that VASP relaxed: the perfect cell's and the defect's at charges of +3, +2, +1, 0 and −1, and also as the trapped hole distorts it. The elements' energies are our DFT code's too, as the chemical potentials are. The structures, the spins, the orbitals that decide which states count and the relaxation that follows a capture are VASP's. So are r²SCAN's own gap and band edges above. Our DFT code holds the 4f electrons of Dy in the core too, with an f projector that was set by agreement with VASP.", "The level (+2/+1) isn't settled: at a charge of +2, its electron might trap itself in so polar a crystal, and no distortion that would trap it was calculated. Whatever that state's energy, the charges +3 and +1 cross 0.73 eV above the valence-band top and 5.93 eV below the conduction-band bottom. The charge of +1 may not be stable at all, since the state at a charge of +2 may lie lower. The level (+1/−1) takes more than one electron at once (negative U), and there the charge 0 lies 0.16 eV higher with its hole self-trapped (and its self-interaction taken out).", "At a charge of −1, it has 6 O at 2.46 Å, 6 Dy at 2.51 to 2.55 Å and 2 F at 2.51 to 2.54 Å. At a charge of +1, it has 3 Dy at 2.25 to 2.38 Å, 1 O at 2.28 Å and 3 F at 2.44 to 2.51 Å, and one O atom has moved 1.8 Å away from it. At a charge of +3, it has 4 Dy at 2.28 to 2.54 Å, 3 O at 2.50 to 2.72 Å and 3 F at 2.58 to 2.69 Å, and one O atom has moved 2.4 Å away from it.", "From its element at 0 K, whatever else that would form, it costs 3.29 eV less.", "The following capture's numbers are only for information, and aren't settled, since one of its two states is never stable. At a charge of 0 the defect can capture an electron from the conduction-band bottom, which frees 5.29 eV. The atoms then move, by 3.7 amu^½ Å in mass-weighted distance, and give 1.67 eV to phonons, so the emission peaks at 3.62 eV. Of that relaxation, 0.41 eV is the correction for the cell's size, mostly for the ions' polarisation beyond it. The motion and its forces are only those within the cell. By the forces that set off that motion, the phonons' mean energy is 48 meV, and so the Huang–Rhys factor is 34. That makes the band 0.67 eV wide at half its height in the cold, and 0.78 eV at 300 K. The two states' parabolas cross 2.0 eV up, which is the classical barrier to capture without light. Any error in HSE06's gap passes into these energies. This capture is at the level (0/−1), 1.37 eV above the valence-band top and 5.29 eV below the conduction-band bottom. That isn't among the levels above, since the state at a charge of 0 misses being stable by 0.16 eV where it comes nearest. In that state the hole traps itself. It is shared by two O, which close from 2.72 to 2.32 Å and hold 41% and 35% of its orbital.", "These further numbers aren't settled. A state at a charge of +2 isn't counted, since this method can't put a further, loosely held hole on the same footing as the trapped first one. If it is counted, then by r²SCAN's own states, at +3, +2, +1, 0 and −1, without the trapped one, (+3/+2) lies 0.61 eV above the valence-band top, and (+2/+1) lies 0.85 eV above the valence-band top.", "There is only a bound on the energy at a charge of +2, so the levels on either side aren't settled.", "These numbers aren't settled, and are only for information. The charges that came out stable are +3, +1 and −1. With the Fermi level at the valence-band top, the formation energy came out at 5.49 eV or less at a charge of +2. A bound isn't a run's energy, but that of the next charge with a weakly bound carrier added. Counted from the valence-band top, the runs put the level (+3/+1) at 0.73 eV.", "With the Fermi level at the valence-band top, the formation energy is 2.23 eV at a charge of 0. By these runs that charge is never stable.", "F₂ and O₂ are taken as no richer than at 1000 K and 1 bar, and all else is at 0 K. With the Fermi level less than 0.31 eV above the valence-band top, or less than 3.06 eV below the conduction-band bottom, its energy is below zero, so it would form until it had pushed the Fermi level back.", "The size correction reaches 1.6 eV, so the energy at a charge of +3 is less sure. Only its likeliest places were calculated, so a lower one may have been missed. At a charge of +3 it has pushed one O so far that it may have taken that atom's site, and left that atom as the interstitial. The two may then cost less apart. Only the nearest neighbours are listed, so longer bonds may be left out. HSE06 often makes so wide a gap too narrow, by a few tenths of an eV or, in the widest, by over 2 eV, so levels may lie further from one edge or both than is given, and one just inside the true gap may be missed. The edges' error also passes into the formation energies of charged states, and of those with a shallow or localised carrier."]}, "run_times": {"this_property": ["Our DFT code, r²SCAN single point (6 atoms, 108 k-points): 5 s on 4 vCPUs (Intel Xeon).", "Our DFT code, HSE06 single point with band energies (6 atoms, 64 k-points, bands at 2 k-points): 18 s on 16 vCPUs (AMD EPYC).", "Our DFT code, r²SCAN single point with band energies (6 atoms, 256 k-points, bands at 4 k-points): 9 s on 4 vCPUs (AMD EPYC).", "Our DFT code, r²SCAN DFPT Γ-point phonons, permittivity and Born charges with their ground state (6 atoms, 108 k-points): 36 s on 4 vCPUs (AMD EPYC 9R45).", "pydefect, finite-size charge corrections, 29 runs: 2 to 3 s each on 4 vCPUs, summing to 64 s.", "Our DFT code, r²SCAN single point, 7 runs (1 k-point): from 10 s (67 atoms, charged cell) to 19 s (67 atoms, spin-polarised, charged cell) on 16 vCPUs (Intel Xeon), summing to 89 s.", "Our DFT code, r²SCAN single point with band energies (6 atoms, 256 k-points, bands at 21 k-points): 6 s on 16 vCPUs (Intel Xeon).", "Its runs, timed or not, include those on the perfect crystal, and any on an element, but not those behind its hull of competing phases."]}}